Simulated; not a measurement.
{"formula": "CuRu2O6", "space_group": "P321", "property": "band gap", "method": {"name": "HSE06, without phonons or spin–orbit coupling", "program": "dft", "known_error": "In our tests HSE06 left no gap in two magnets that are measured to have one of about 1 eV or more."}, "notes": ["The calculation keeps the crystal's symmetry, so it could miss a gap that needs orbitals or charges to order, or atoms to pair.", "Spin–orbit coupling, which is left out, can open a gap in a partly filled 4d or 5d shell.", "The remaining notes are on the crystal's structure and ground state.", "r²SCAN binds monovalent Cu in oxides too weakly against divalent Cu and the metal, by about 0.1 eV for each Cu atom in our test against measurement. So it makes Cu₂O unstable against CuO and Cu, though the real one is stable.", "Without a U, r²SCAN can turn an insulating oxide or halide with moments into a metal.", "r²SCAN can give a metal moments that are too large, or that the real one lacks, and can choose the wrong order."], "caution": "The crystal's structure or ground state is in some doubt; see the notes after the results.", "values": {"band_gap_eV": 0.0}, "structure": {"cell": {"a": 8.497, "c": 4.313}, "sites": [["Cu", "1a", 0, 0, 0], ["Cu", "2d", "1/3", "2/3", 0.4968], ["Ru", "3e", 0.3476, 0, 0], ["Ru", "3f", 0.6822, 0, 0.5], ["O", "6g", 0.1063, 0.5647, 0.2502], ["O", "6g", 0.1083, 0.2259, 0.2404], ["O", "6g", 0.2154, 0.4383, 0.7398]], "relaxed_in": "r²SCAN", "starting_structure": "a calculated one from the Alexandria database"}, "ground_state": {"method": "r²SCAN", "program": "dft", "energy_above_hull_meV_per_atom": 23, "band_gap_eV": 0.0, "magnetic_order": "ferrimagnetic", "kind_of_order_is_decided_in_this_method": false}, "notes_on_the_results": {"notes": ["The bands touch, cross or nearly do, so any gap is under 0.05 eV.", "The band edges aren't followed once the gap has closed, so how far the bands overlap or have crossed is unknown.", "It isn't counted as a half-metal in HSE06: the minority spin has a gap of 0.27 eV, but the Fermi level lies at or beyond its lower edge.", "The remaining notes are on the crystal's structure and ground state.", "The crystal lies 23 meV per atom above another structure of this formula, one built by analogy with a form of MgRu₂O₆, in space group P4_2/mnm.", "The magnetic order is undecided, since the lowest states are too close to rank with confidence.", "The ground state leaves out spin–orbit coupling, which is strong on Ru, and can change or remove the moments, and with them the order and any gap."]}, "run_times": {"this_property": ["HSE06 single point with band energies, 2 runs (27 atoms, 84 k-points, bands at 9 k-points, spin-polarised): 8.1 to 24 min each on 32 vCPUs (AMD EPYC).", "PBEsol+U single point, 6 runs (27 atoms, 16 k-points, spin-polarised): 10 to 54 s each on 4 vCPUs, summing to 2.7 min.", "PBEsol+U search for the lowest filling of the orbitals (27 atoms, 16 k-points, spin-polarised, light settings): 2.1 min on 4 vCPUs (Intel Xeon 6975P-C).", "Together these used 18 vCPU-hours."]}}